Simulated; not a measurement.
{"formula": "Na4GeO4", "space_group": "P-1", "property": "infrared spectrum", "method": {"name": "r²SCAN, from the harmonic vibrations at Γ and the Born charges", "program": "dft", "known_error": "In our tests of r²SCAN on 200 measured infrared and Raman lines of 41 crystals, half of the frequencies were within 1.6% and nine in ten within 7%, soft ones worst, but no intensity was compared with a measurement."}, "notes": ["By symmetry, the optical modes are 27Ag, seen in Raman spectra alone; and 24Au, seen in infrared spectra alone.", "Only a few kinds of bond are examined in naming a mode's motion, so it may also stretch others.", "The lines are at their harmonic, transverse frequencies. Stability away from Γ wasn't calculated. Intensities are areas, averaged over directions and for a mole of the formula as it's written. A relative one has the largest as 100, and is null where symmetry forbids the line. Only the main shares of the kinetic energy are given.", "The remaining notes are on the crystal's structure and ground state.", "The gap in r²SCAN is typically 20 to 30% too narrow, by our tests."], "caution": "Some of these results are doubtful; see the notes after them.", "values": {"infrared_active_lines": 24, "strongest_line_cm-1": 672, "its_intensity_km_per_mol": 461, "total_intensity_km_per_mol": 2968, "highest_polar_longitudinal_frequency_cm-1": 788, "lines": [{"frequency_cm-1": 93, "symmetry": "Ag", "relative_intensity": null, "raman_active": true, "kinetic_energy": "Na 72%, O 26%"}, {"frequency_cm-1": 115, "symmetry": "Ag", "relative_intensity": null, "raman_active": true, "kinetic_energy": "Ge 39%, Na 32%, O 28%", "motion": "shifts GeO₄ groups"}, {"frequency_cm-1": 118, "symmetry": "Au", "relative_intensity": 14, "raman_active": false, "kinetic_energy": "Na 58%, O 41%"}, {"frequency_cm-1": 129, "symmetry": "Ag", "relative_intensity": null, "raman_active": true, "kinetic_energy": "Ge 45%, O 29%, Na 25%", "motion": "shifts GeO₄ groups"}, {"frequency_cm-1": 133, "symmetry": "Ag", "relative_intensity": null, "raman_active": true, "kinetic_energy": "Na 64%, O 18%, Ge 18%"}, {"frequency_cm-1": 144, "symmetry": "Ag", "relative_intensity": null, "raman_active": true, "kinetic_energy": "Ge 44%, O 33%, Na 23%", "motion": "shifts GeO₄ groups"}, {"frequency_cm-1": 144, "symmetry": "Au", "relative_intensity": 0, "raman_active": false, "kinetic_energy": "Na 68%, O 31%"}, {"frequency_cm-1": 150, "symmetry": "Au", "relative_intensity": 2, "raman_active": false, "kinetic_energy": "Na 79%, O 18%"}, {"frequency_cm-1": 168, "symmetry": "Au", "relative_intensity": 7, "raman_active": false, "kinetic_energy": "Na 81%, O 18%"}, {"frequency_cm-1": 170, "symmetry": "Ag", "relative_intensity": null, "raman_active": true, "kinetic_energy": "Na 93%"}, {"frequency_cm-1": 176, "symmetry": "Ag", "relative_intensity": null, "raman_active": true, "kinetic_energy": "Na 88%"}, {"frequency_cm-1": 180, "symmetry": "Au", "relative_intensity": 2, "raman_active": false, "kinetic_energy": "Na 84%"}, {"frequency_cm-1": 186, "symmetry": "Ag", "relative_intensity": null, "raman_active": true, "kinetic_energy": "Na 83%"}, {"frequency_cm-1": 194, "symmetry": "Au", "relative_intensity": 16, "raman_active": false, "kinetic_energy": "Na 65%, O 24%"}, {"frequency_cm-1": 202, "symmetry": "Au", "relative_intensity": 10, "raman_active": false, "kinetic_energy": "Na 62%, O 26%"}, {"frequency_cm-1": 203, "symmetry": "Ag", "relative_intensity": null, "raman_active": true, "kinetic_energy": "Na 58%, O 27%, Ge 15%"}, {"frequency_cm-1": 205, "symmetry": "Ag", "relative_intensity": null, "raman_active": true, "kinetic_energy": "Na 87%"}, {"frequency_cm-1": 212, "symmetry": "Au", "relative_intensity": 24, "raman_active": false, "kinetic_energy": "Na 70%, O 18%"}, {"frequency_cm-1": 224, "symmetry": "Au", "relative_intensity": 0, "raman_active": false, "kinetic_energy": "Na 82%, O 16%"}, {"frequency_cm-1": 224, "symmetry": "Ag", "relative_intensity": null, "raman_active": true, "kinetic_energy": "Na 87%"}, {"frequency_cm-1": 231, "symmetry": "Ag", "relative_intensity": null, "raman_active": true, "kinetic_energy": "Na 64%, O 32%"}, {"frequency_cm-1": 240, "symmetry": "Au", "relative_intensity": 19, "raman_active": false, "kinetic_energy": "Na 74%"}, {"frequency_cm-1": 245, "symmetry": "Au", "relative_intensity": 12, "raman_active": false, "kinetic_energy": "Na 74%, O 21%"}, {"frequency_cm-1": 246, "symmetry": "Ag", "relative_intensity": null, "raman_active": true, "kinetic_energy": "Na 69%, O 29%"}, {"frequency_cm-1": 259, "symmetry": "Au", "relative_intensity": 9, "raman_active": false, "kinetic_energy": "Na 59%, O 28%"}, {"frequency_cm-1": 265, "symmetry": "Ag", "relative_intensity": null, "raman_active": true, "kinetic_energy": "Na 59%, O 40%"}, {"frequency_cm-1": 267, "symmetry": "Au", "relative_intensity": 7, "raman_active": false, "kinetic_energy": "Na 50%, O 47%"}, {"frequency_cm-1": 270, "symmetry": "Ag", "relative_intensity": null, "raman_active": true, "kinetic_energy": "O 51%, Na 47%"}, {"frequency_cm-1": 272, "symmetry": "Ag", "relative_intensity": null, "raman_active": true, "kinetic_energy": "Na 81%, O 18%"}, {"frequency_cm-1": 273, "symmetry": "Au", "relative_intensity": 22, "raman_active": false, "kinetic_energy": "Na 59%, O 39%"}, {"frequency_cm-1": 278, "symmetry": "Ag", "relative_intensity": null, "raman_active": true, "kinetic_energy": "Na 62%, O 34%"}, {"frequency_cm-1": 281, "symmetry": "Au", "relative_intensity": 14, "raman_active": false, "kinetic_energy": "Na 77%, O 20%"}, {"frequency_cm-1": 295, "symmetry": "Ag", "relative_intensity": null, "raman_active": true, "kinetic_energy": "Na 77%, O 21%"}, {"frequency_cm-1": 345, "symmetry": "Au", "relative_intensity": 17, "raman_active": false, "kinetic_energy": "O 87%", "motion": "bends GeO₄ groups"}, {"frequency_cm-1": 356, "symmetry": "Ag", "relative_intensity": null, "raman_active": true, "kinetic_energy": "O 90%", "motion": "bends GeO₄ groups"}, {"frequency_cm-1": 358, "symmetry": "Ag", "relative_intensity": null, "raman_active": true, "kinetic_energy": "O 95%", "motion": "bends GeO₄ groups"}, {"frequency_cm-1": 362, "symmetry": "Au", "relative_intensity": 51, "raman_active": false, "kinetic_energy": "O 75%, Ge 17%", "motion": "bends GeO₄ groups"}, {"frequency_cm-1": 374, "symmetry": "Au", "relative_intensity": 24, "raman_active": false, "kinetic_energy": "O 80%", "motion": "bends GeO₄ groups"}, {"frequency_cm-1": 387, "symmetry": "Au", "relative_intensity": 62, "raman_active": false, "kinetic_energy": "O 76%, Ge 15%", "motion": "bends GeO₄ groups"}, {"frequency_cm-1": 387, "symmetry": "Ag", "relative_intensity": null, "raman_active": true, "kinetic_energy": "O 74%, Ge 18%", "motion": "bends GeO₄ groups"}, {"frequency_cm-1": 390, "symmetry": "Ag", "relative_intensity": null, "raman_active": true, "kinetic_energy": "O 82%, Ge 15%", "motion": "bends GeO₄ groups"}, {"frequency_cm-1": 396, "symmetry": "Au", "relative_intensity": 32, "raman_active": false, "kinetic_energy": "O 85%", "motion": "bends GeO₄ groups"}, {"frequency_cm-1": 432, "symmetry": "Ag", "relative_intensity": null, "raman_active": true, "kinetic_energy": "O 84%", "motion": "bends GeO₄ groups"}, {"frequency_cm-1": 672, "symmetry": "Au", "relative_intensity": 100, "raman_active": false, "kinetic_energy": "O 82%, Ge 18%", "motion": "stretches Ge–O antisymmetrically"}, {"frequency_cm-1": 675, "symmetry": "Ag", "relative_intensity": null, "raman_active": true, "kinetic_energy": "O 81%, Ge 18%", "motion": "stretches Ge–O antisymmetrically"}, {"frequency_cm-1": 678, "symmetry": "Au", "relative_intensity": 99, "raman_active": false, "kinetic_energy": "O 82%, Ge 18%", "motion": "stretches Ge–O antisymmetrically"}, {"frequency_cm-1": 700, "symmetry": "Ag", "relative_intensity": null, "raman_active": true, "kinetic_energy": "O 82%, Ge 18%", "motion": "stretches Ge–O antisymmetrically"}, {"frequency_cm-1": 715, "symmetry": "Au", "relative_intensity": 68, "raman_active": false, "kinetic_energy": "O 87%", "motion": "stretches Ge–O"}, {"frequency_cm-1": 727, "symmetry": "Ag", "relative_intensity": null, "raman_active": true, "kinetic_energy": "O 97%", "motion": "stretches Ge–O"}, {"frequency_cm-1": 743, "symmetry": "Au", "relative_intensity": 33, "raman_active": false, "kinetic_energy": "O 93%", "motion": "stretches Ge–O"}, {"frequency_cm-1": 755, "symmetry": "Ag", "relative_intensity": null, "raman_active": true, "kinetic_energy": "O 82%, Ge 18%", "motion": "stretches Ge–O antisymmetrically"}]}, "structure": {"cell": {"a": 5.664, "b": 5.673, "c": 8.563, "alpha": 81.3, "beta": 71.41, "gamma": 68.08}, "sites": [["Na", "2i", 0.0197, 0.2661, 0.4353], ["Na", "2i", 0.1065, 0.7288, 0.1792], ["Na", "2i", 0.2593, 0.2432, 0.013], ["Na", "2i", 0.4483, 0.2399, 0.6038], ["Ge", "2i", 0.343, 0.721, 0.755], ["O", "2i", 0.1401, 0.5305, 0.8047], ["O", "2i", 0.2042, 0.9741, 0.6239], ["O", "2i", 0.3373, 0.4702, 0.3613], ["O", "2i", 0.3518, 0.846, 0.9273]], "relaxed_in": "r²SCAN", "starting_structure": "a calculated one from the Materials Project"}, "ground_state": {"method": "r²SCAN", "program": "dft", "energy_above_hull_meV_per_atom": 0, "magnetic_order": "none"}, "notes_on_the_results": {"notes": ["The second strongest line, at 678 cm⁻¹, is 99% as strong as the strongest, so a small error could make them change places.", "The Born charges, as means over directions and each element's atoms, are 1.02 for Na, 2.61 for Ge and −1.67 for O. A line's dipole needn't follow from the mean Born charges, since their principal values run from −2.27 to −1.31 for O."]}, "run_times": {"this_property": ["r²SCAN DFPT Γ-point phonons, permittivity and Born charges with their ground state (18 atoms, 48 k-points, further k-points of its own for the field's response): 52 s on 16 vCPUs (AMD EPYC)."]}}